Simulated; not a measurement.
{"formula": "PdAu2Sn6", "space_group": "C2/m", "property": "Mössbauer parameters", "of": {"nucleus": "119Sn"}, "method": {"name": "r²SCAN", "program": "dft", "known_error": "In our tests its isomer shifts missed 27 measured ones by 0.12 mm/s on average, and its splittings were typically a quarter off, and too large for tin(II)."}, "notes": ["The parameters are for atoms at rest. Velocities are for the γ ray of 23.87 keV. The splitting has the sign of eQVzz, for the excited level's tabulated quadrupole moment Q of −132 mb (Stone, IAEA, INDC(NDS)-0833, 2021). A site's number counts its element's sites in the structure's order.", "The isomer shift is against CaSnO₃ or SnO₂, from the density at the nucleus by a straight line that is fitted to the measured shifts of 27 sites. How well it ranks similar crystals hasn't been tested.", "Spin–orbit coupling is left out, which can move the gradients at and beside Au and Sn. In our tests it moved some heavy elements' by next to nothing, and Bi's in Bi₂Se₃ by over half.", "The remaining notes are on the crystal's structure and ground state.", "r²SCAN puts grey tin, the reference for Sn, about 0.1 eV per atom too far below white tin, the metal (against the real difference in Mehl et al., arXiv:2010.07168). So a metal's formation energy can be about 0.1 eV too high for each Sn atom, as our fit to measured intermetallics also finds, with a wide scatter. That changes its energy above the hull only where elemental Sn is a competing phase."], "structure": {"cell": {"a": 13.288, "b": 4.896, "c": 9.402, "beta": 129.89}, "sites": [["Pd", "2a", 0, 0, 0], ["Au", "4i", 0.1521, 0, 0.5794], ["Sn", "4i", 0.0718, 0, 0.7864], ["Sn", "4i", 0.2327, 0, 0.3604], ["Sn", "4i", 0.3736, 0, 0.9785]], "relaxed_in": "r²SCAN", "starting_structure": "a calculated one from the Alexandria database"}, "values": {"sites": {"Sn1": {"isomer_shift_mm_per_s": 2.26, "quadrupole_splitting_mm_per_s": 1.21, "Vzz_1e21_V_per_m2": -13.7, "asymmetry": 0.61, "Vzz_axis": "along c"}, "Sn2": {"isomer_shift_mm_per_s": 2.43, "quadrupole_splitting_mm_per_s": -0.78, "Vzz_1e21_V_per_m2": 8.56, "asymmetry": 0.8, "Vzz_axis": "towards a neighbouring Au"}, "Sn3": {"isomer_shift_mm_per_s": 2.37, "quadrupole_splitting_mm_per_s": -0.62, "Vzz_1e21_V_per_m2": 6.86, "asymmetry": 0.74, "Vzz_axis": "at 70° to its shortest bond (to Pd)"}}, "mean_isomer_shift_mm_per_s": 2.35}, "ground_state": {"method": "r²SCAN", "program": "dft", "energy_above_hull_meV_per_atom": 104, "magnetic_order": "none"}, "notes_on_the_results": {"notes": ["By Löwdin's projections, Sn1's valence shell holds 1.55 s and 2.59 p electrons, of which the p orbital along the axis of Vzz holds 0.98 electrons, and the two across it 0.81 each on average; Sn2's valence shell holds 1.66 s and 2.51 p electrons, of which the p orbital along the axis of Vzz holds 0.78 electrons, and the two across it 0.87 each on average; Sn3's valence shell holds 1.54 s and 2.51 p electrons, of which the p orbital along the axis of Vzz holds 0.79 electrons, and the two across it 0.86 each on average. These counts move charge from anions to cations, so they compare only between sites with like neighbours, and to about 0.03 electron. In our tests an imbalance of under 0.2 electron followed the gradient poorly. In a few test crystals an s electron was worth about +3.6 mm/s of shift, and a p electron −0.4."]}, "run_times": {"this_property": ["r²SCAN single point with electric field gradients, 2 runs (9 atoms): 26 s (1,728 k-points) and 31 s (900 k-points) on 16 vCPUs.", "r²SCAN single point (9 atoms, 400 k-points): 12 s on 16 vCPUs (AMD EPYC).", "Together these used 18 vCPU-minutes."]}}